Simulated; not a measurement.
{"formula": "BaFeP", "space_group": "P4/nmm", "property": "altermagnetism and spin splitting", "method": {"name": "r²SCAN+rVV10", "program": "dft", "known_error": "Its classing of a given order agreed with a second analysis for all 137 antiferromagnets in our tests, so it is as sure as the calculated order and structure."}, "notes": ["In the calculated order, spins are opposed in half of the Fe–Fe pairs at 2.77 Å and in all at 3.91 Å. The real crystal's pattern can be another.", "The remaining notes are on the crystal's structure and ground state.", "r²SCAN puts the magnetic metals Cr, Fe and Co too low in energy beside many of their compounds, so one that has been made can seem unstable, most of all where that element is among its competing phases.", "In square sheets of Fe in tetrahedra, r²SCAN gives moments that are too large, and often a gap. Real crystals with such sheets are mostly metals, with smaller moments or, as in FeSe and LiFeAs, no magnetic order.", "r²SCAN+rVV10 can give a metal moments that are too large, or that the real one lacks, and can choose the wrong order."], "caution": "The crystal's structure or ground state is in some doubt; see the notes after the results.", "values": {"is_altermagnet": false, "largest_spin_moment_within_a_sphere_μB": 2.46}, "structure": {"origin_choice": 2, "cell": {"a": 3.913, "c": 10.046}, "sites": [["Ba", "2c", 0.25, 0.25, 0.2893], ["Fe", "2a", 0.75, 0.25, 0], ["P", "2c", 0.25, 0.25, 0.8763]], "relaxed_in": "r²SCAN+rVV10", "starting_structure": "a calculated one from the Alexandria database"}, "ground_state": {"method": "r²SCAN+rVV10", "program": "dft", "energy_above_hull_meV_per_atom": 130, "magnetic_order": "antiferromagnetic"}, "notes_on_the_results": {"notes": ["It isn't an altermagnet, since a translation takes one spin's atoms to the other's, which makes the two spins' bands the same at every k-point. None of the orders that were searched is one.", "The remaining notes are on the crystal's structure and ground state.", "In its magnetic order, a distortion strains the crystal by up to 1.2%, which is averaged out in the structure that is given."]}}